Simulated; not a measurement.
{"title": "The residual resistivity of amorphous PdSi", "composition, at.%": {"Pd": 50.0, "Si": 50.0}, "the perfect crystal": "PdSi (MnP type), Pnma (62)", "series": ["The residual resistivity of amorphous Pd–Si", "The residual resistivity of PdSi (MnP type) as it loses its order", "The residual resistivity of amorphous silicides"], "method": "The Kubo–Greenwood formula, summed by our own script on the levels and velocities of plane-wave PAW DFT in VASP 6.6.1, in r²SCAN, PBEsol and LDA, all on structures that PBEsol relaxed at 400 eV on 2×2×2 k-points. Each method has one self-consistent run on each cell, on 8 other inequivalent k-points, at 400 eV, with a Gaussian smearing of 0.1 eV and the PBE PAW datasets Si and Pd. These cells have no spin, since PBEsol, begun with parallel moments, had kept none over 0.15 μB by the end of its relaxation, though its iterations can lose weak ones. A periodic cell conducts perfectly by itself, so each one's conductivity, as a mean over directions, was summed with an added scattering rate η of 0.1 to 0.5 eV (a Lorentzian's half width), and fitted to 1/(ρ + aη) + cη. The result is the cells' mean ρ, and the extrapolation is our own. The atoms are at rest, so it leaves out phonons, as well as grain boundaries, surfaces, spin–orbit coupling and localisation beyond the cell.", "structures found by": "Three glasses of 140 atoms in a cube were quenched on the learned potential PET-MAD-XS, which has no spin, with every mass set to 40 u. Each random packing was held at 3200 K for 4 ps, cooled to 960 K at a fixed volume, in 20 ps, and then further at zero pressure. The learned potential PET-MAD relaxed its atoms, and PBEsol then relaxed those and its volume. That is a far faster quench than any real one, and a deposited film may be less dense, differently ordered, partly crystalline or of several phases.", "our tests": "We haven't tested the size of the glass's cell, or the speed of its quench.", "lab check": "This method missed its lab check on glasses. r²SCAN (or PBEsol, for one with moments) was off by a factor of 1.5 on average, where our limit for passing is 1.35, against the measured resistivities of 14 amorphous alloys of transition metals with Si, Al or N. It was too low for 12 of them, and sevenfold too low for the richest in Si. It also put two of Ti with Si in the wrong order, among three pairs that differ only in composition. All were of two elements, only one had N, and none had Cu, Ru, Rh, Ir, B, C, O or two transition metals.", "results": {"r²SCAN": {"the residual resistivity, in µΩ·cm": 158, "the same from each cell alone, µΩ·cm": [163, 138, 172], "the same from η of 0.2 to 0.6 eV, µΩ·cm": 160, "states at the Fermi level, per eV and atom": 0.31, "the perfect crystal's states there": 0.26, "energy over the perfect crystal, eV per atom": 0.186}, "PBEsol": {"the residual resistivity, in µΩ·cm": 154, "the same from each cell alone, µΩ·cm": [158, 136, 167], "the same from η of 0.2 to 0.6 eV, µΩ·cm": 155, "states at the Fermi level, per eV and atom": 0.33, "the perfect crystal's states there": 0.27, "energy over the perfect crystal, eV per atom": 0.19}, "LDA": {"the residual resistivity, in µΩ·cm": 153, "the same from each cell alone, µΩ·cm": [157, 136, 166], "the same from η of 0.2 to 0.6 eV, µΩ·cm": 154, "states at the Fermi level, per eV and atom": 0.34, "the perfect crystal's states there": 0.27, "energy over the perfect crystal, eV per atom": 0.198}}, "the methods' range, as % of their mean": 3, "each element's rough share of the states at the Fermi level within the atoms' spheres, in r²SCAN, %": {"Pd": 74, "Si": 26}, "the relaxed cells, in PBEsol": {"density, g/cm³": 7.52, "the perfect crystal's density, g/cm³": 7.69, "swelling over the perfect crystal with as many atoms, % by volume (unsure by 0.5 points or more)": 2.2, "shortest and typical distance from an atom of the first element to the nearest of the second, Å": {"Pd–Pd": [2.66, 2.78], "Pd–Si": [2.32, 2.4], "Si–Si": [2.3, 2.5]}}, "the first cell": {"vectors, Å": [[12.762, 0.0, 0.0], [0.0, 12.762, 0.0], [0.0, 0.0, 12.762]], "atoms, Å": [["Si", 8.89, 6.01, 8.2], ["Si", 9.39, 1.24, 10.85], ["Si", 8.77, 11.26, 7.97], ["Si", 9.81, 4.06, 9.3], ["Si", 3.14, 10.27, 1.36], ["Si", 9.55, 9.4, 11.28], ["Si", 3.24, 0.85, 4.26], ["Si", 5.93, 6.27, 3.31], ["Si", 5.7, 12.13, 8.94], ["Si", 2.11, 6.18, 2.25], ["Si", 5.21, 3.14, 10.1], ["Si", 7.4, 11.55, 5.6], ["Si", 7.68, 5.4, 2.0], ["Si", 11.92, 3.69, 12.52], ["Si", 0.54, 1.88, 4.5], ["Si", 6.66, 9.28, 4.68], ["Si", 5.23, 5.5, 0.51], ["Si", 10.84, 7.78, 8.05], ["Si", 6.4, 0.69, 6.95], ["Si", 0.17, 9.4, 9.87], ["Si", 3.04, 10.9, 4.3], ["Si", 5.21, 3.55, 4.36], ["Si", 8.61, 7.31, 0.9], ["Si", 6.02, 7.63, 6.61], ["Si", 2.63, 7.52, 11.79], ["Si", 3.28, 8.28, 4.19], ["Si", 9.77, 1.9, 8.41], ["Si", 9.31, 5.08, 4.03], ["Si", 5.34, 0.03, 2.72], ["Si", 2.92, 7.63, 8.85], ["Si", 3.64, 0.22, 7.49], ["Si", 10.04, 6.1, 11.93], ["Si", 5.73, 3.93, 7.66], ["Si", 10.98, 11.85, 7.15], ["Si", 2.11, 0.0, 1.29], ["Si", 5.55, 10.09, 11.4], ["Si", 9.38, 1.88, 4.54], ["Si", 5.08, 5.82, 9.8], ["Si", 10.76, 6.49, 1.62], ["Si", 2.62, 3.8, 0.62], ["Si", 12.3, 4.64, 1.95], ["Si", 11.69, 12.5, 10.43], ["Si", 5.78, 9.02, 0.8], ["Si", 1.5, 9.91, 11.87], ["Si", 2.43, 11.47, 9.6], ["Si", 7.48, 3.4, 0.41], ["Si", 0.02, 3.47, 8.69], ["Si", 10.79, 2.42, 1.56], ["Si", 4.42, 10.26, 8.18], ["Si", 2.75, 2.86, 10.02], ["Si", 7.28, 6.76, 10.07], ["Si", 0.35, 1.7, 12.49], ["Si", 12.22, 7.5, 0.04], ["Si", 11.4, 5.23, 5.38], ["Si", 11.24, 11.33, 1.36], ["Si", 1.3, 2.83, 2.39], ["Si", 1.12, 0.23, 6.75], ["Si", 9.46, 9.24, 3.38], ["Si", 0.53, 9.49, 7.04], ["Si", 6.05, 2.46, 2.45], ["Si", 8.23, 5.0, 6.2], ["Si", 1.32, 5.83, 6.4], ["Si", 7.33, 12.38, 11.64], ["Si", 0.33, 7.58, 3.52], ["Si", 1.23, 6.16, 10.47], ["Si", 9.88, 8.64, 5.87], ["Si", 8.23, 11.97, 1.13], ["Si", 3.33, 4.11, 6.66], ["Si", 5.05, 0.74, 12.09], ["Si", 11.79, 11.19, 3.87], ["Pd", 3.31, 5.92, 4.85], ["Pd", 7.29, 0.85, 3.99], ["Pd", 8.47, 3.18, 2.69], ["Pd", 0.75, 5.21, 4.01], ["Pd", 4.31, 6.14, 7.6], ["Pd", 12.56, 0.86, 2.17], ["Pd", 8.93, 1.45, 0.45], ["Pd", 7.54, 5.63, 12.22], ["Pd", 1.15, 12.34, 4.5], ["Pd", 5.73, 8.25, 8.92], ["Pd", 7.73, 9.43, 6.86], ["Pd", 7.42, 10.63, 9.97], ["Pd", 5.07, 3.08, 0.18], ["Pd", 2.67, 3.19, 4.47], ["Pd", 4.48, 2.01, 6.18], ["Pd", 7.14, 8.31, 2.57], ["Pd", 1.6, 8.29, 1.04], ["Pd", 9.81, 11.81, 11.91], ["Pd", 7.85, 0.51, 9.09], ["Pd", 0.23, 11.38, 8.46], ["Pd", 3.29, 11.58, 12.02], ["Pd", 11.33, 5.37, 7.78], ["Pd", 10.03, 3.28, 6.39], ["Pd", 5.07, 12.23, 5.17], ["Pd", 9.87, 0.13, 2.72], ["Pd", 4.05, 4.7, 2.46], ["Pd", 4.91, 10.17, 3.02], ["Pd", 8.81, 8.29, 9.13], ["Pd", 10.58, 7.12, 3.95], ["Pd", 0.18, 3.54, 6.22], ["Pd", 11.37, 0.6, 5.14], ["Pd", 11.65, 8.9, 2.17], ["Pd", 4.25, 7.54, 2.03], ["Pd", 11.23, 7.74, 10.53], ["Pd", 7.47, 8.43, 11.78], ["Pd", 0.53, 7.32, 8.51], ["Pd", 2.39, 8.03, 6.51], ["Pd", 11.88, 5.01, 10.53], ["Pd", 5.72, 11.55, 0.7], ["Pd", 1.03, 9.54, 4.61], ["Pd", 12.06, 1.23, 7.88], ["Pd", 9.81, 10.96, 5.21], ["Pd", 9.2, 9.69, 0.97], ["Pd", 3.91, 0.67, 9.85], ["Pd", 0.93, 10.88, 2.21], ["Pd", 3.6, 1.69, 2.07], ["Pd", 7.02, 2.04, 11.23], ["Pd", 8.86, 0.65, 6.53], ["Pd", 8.01, 7.22, 5.0], ["Pd", 3.51, 9.39, 10.34], ["Pd", 5.98, 5.45, 5.56], ["Pd", 1.12, 0.74, 10.2], ["Pd", 11.78, 9.77, 12.25], ["Pd", 7.7, 10.98, 3.22], ["Pd", 2.03, 4.83, 8.66], ["Pd", 4.66, 9.5, 5.88], ["Pd", 7.31, 4.41, 9.59], ["Pd", 1.0, 5.6, 0.03], ["Pd", 10.59, 10.5, 9.43], ["Pd", 4.95, 7.33, 11.84], ["Pd", 2.52, 10.96, 6.78], ["Pd", 12.22, 7.59, 6.01], ["Pd", 7.1, 2.88, 5.92], ["Pd", 0.23, 12.11, 12.56], ["Pd", 2.73, 1.72, 12.2], ["Pd", 11.55, 2.23, 10.39], ["Pd", 9.56, 3.71, 11.73], ["Pd", 3.45, 4.86, 11.27], ["Pd", 2.08, 2.21, 7.76], ["Pd", 11.24, 3.23, 3.79]]}, "run_times": ["melting and quenching, on the learned potential PET-MAD-XS, 3 runs (140 atoms): 814 to 822 s each on 4 vCPUs (AMD EPYC).", "relaxations with the learned potential PET-MAD, and not DFT, 4 runs (140 to 192 atoms): 26 to 75 s each on 4 vCPUs (AMD EPYC).", "PBEsol test for moments, in VASP, 4 runs (140 to 192 atoms): 592 to 823 s each on 32 vCPUs (AMD EPYC, Intel Xeon).", "PBEsol relaxation, in VASP, 6 runs (140 to 192 atoms): 243 to 2,134 s each on 32 vCPUs (AMD EPYC, Intel Xeon).", "r²SCAN single point with optical matrix elements, in VASP, 6 runs (140 to 192 atoms): 696 to 2,359 s each on 32 vCPUs (AMD EPYC, Intel Xeon).", "PBEsol single point with optical matrix elements, in VASP, 6 runs (140 to 192 atoms): 442 to 1,180 s each on 32 vCPUs (AMD EPYC, Intel Xeon).", "LDA single point with optical matrix elements, in VASP, 6 runs (140 to 192 atoms): 365 to 1,230 s each on 32 vCPUs (AMD EPYC, Intel Xeon)."]}